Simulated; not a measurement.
{"formula": "Zr2Ru", "space_group": "Cmcm", "property": "Mössbauer parameters", "of": {"nucleus": "99Ru"}, "method": {"name": "r²SCAN", "program": "dft", "known_error": "In our tests its isomer shifts missed 11 measured ones by 0.06 mm/s on average, of a range of 1.9."}, "notes": ["The parameters are for atoms at rest. Velocities are for the γ ray of 89.4 keV. The coupling is eQVzz, for the excited level's tabulated quadrupole moment Q of +231 mb (Stone, IAEA, INDC(NDS)-0833, 2021).", "The isomer shift is against Ru metal, from the density at the nucleus by a straight line that is fitted to the measured shifts of 11 sites. Four of those are complex ions, which we calculated in salts of our own choice. We haven't compared this nucleus's calculated couplings with measured ones."], "caution": "The crystal's structure or ground state is in some doubt; see the notes after the results.", "structure": {"cell": {"a": 3.311, "b": 14.355, "c": 4.813}, "sites": [["Zr", "4c", 0, 0.0766, 0.25], ["Zr", "4c", 0, 0.7672, 0.25], ["Ru", "4c", 0, 0.4216, 0.25]], "relaxed_in": "r²SCAN", "starting_structure": "a calculated one from the Open Quantum Materials Database"}, "values": {"sites": {"Ru": {"isomer_shift_mm_per_s": -0.02, "quadrupole_coupling_mm_per_s": -0.26, "Vzz_1e21_V_per_m2": -3.38, "asymmetry": 0.14, "Vzz_axis": "along c"}}}, "ground_state": {"method": "r²SCAN", "program": "dft", "energy_above_hull_meV_per_atom": 29, "magnetic_order": "none"}, "notes_on_the_results": {"notes": ["By Löwdin's projections, Ru's d orbitals hold 7.42 electrons, and dxy + dx²−y² − (dxz + dyz)/2 − dz² is −0.01, with z along the axis of Vzz. These counts move charge from anions to cations, so they compare only between sites with like neighbours, and to about 0.03 electron. A positive imbalance makes Vzz more positive, but uneven p orbitals, which aren't counted, often outweigh it.", "The remaining notes are on the crystal's structure and ground state.", "Another structure of this formula, one from Alexandria in space group P4/mmm, lies 7 meV per atom below the crystal."]}, "run_times": {"this_property": ["r²SCAN single point with electric field gradients, 2 runs (6 atoms): 9 s (1,760 k-points) and 12 s (3,600 k-points) on 16 vCPUs (AMD EPYC).", "r²SCAN single point (6 atoms, 750 k-points): 24 s on 4 vCPUs (AMD EPYC).", "Together these used 7.2 vCPU-minutes."]}}